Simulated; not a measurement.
{"title": "The resistivity that dilute O adds to ZrAl", "method": "Plane-wave PAW DFT in our DFT code, at 570 eV with a Fermi–Dirac smearing of 0.1 eV. In a small cell of 64 sites, r²SCAN relaxed each defect from one or more shaken starts with no symmetry, and the lowest end was searched for lower electronic and magnetic states in each functional but LAK, which is run without spin, and only where r²SCAN finds no moment. A moment that gains under 0.01 eV is dropped. That form, and up to two within 0.2 eV of it, were then relaxed with their symmetry held in a large cell of 192 sites at the crystal's own lattice, which chose between them. The resistivity is that of a lone defect in the infinite metal, to all orders in the large cell's self-consistent potential (on 3×3×3 k-points), and is averaged over its equivalent sites and orientations. One at.% is one defect for each 100 of the crystal's atoms. At the Zr site, a separate search in that small cell began with the guest in holes beside the empty site, or in the place of an unlike neighbour that had moved onto it. A few of its lowest new ends were further starts, and were ranked in the large cell too. One is taken if it's lower by about 0.02 eV or more. At the Zr site, a lower form of another sort, with the guest well off that site or a host atom off its own, is given separately, as a pair. Its gain is from the final runs, while the energies of the next lowest ends are the relaxations', so the two can differ. PBEsol, RPBE and LAK take the same structure, scaled to their own volume of the crystal. It's the cold, dilute limit, with no phonons, clusters or Kondo effect, and with no spin–orbit coupling unless that is named.", "our tests": "In our r²SCAN tests on about ten symmetric defects in six good metals, a denser mesh or a smearing of 0.04 eV changed the resistivity by at most 2%, and a cell of half the size by at most 4% (or 5% for one very weak scatterer). On 28 impurities' places, about twice as many fresh starts of the same kinds found nothing lower by more than about 0.01 eV, but other kinds of start often did. The functionals' spread is no bound on the error. Every guest between the sites also had a separate search, which began with it in a host atom's place. That found a lower form for about one in twelve, all in compounds, and their records give that form or tell of it. About half of all the guests between the sites also had a wider search in VASP, which led to a form lower than ours for about 4% of them, so some of the rest probably have one too. Where H, B, C, N, O, F, P, S, Cl or Ar stands for a host atom, it was also searched from farther off that site. That found a lower form or pair at about one site in five, as their records say. Other guests had that search only in a few roomy hosts. About 600 of the searched sites also had a wider search in VASP, which led to a still lower form or pair at about 4% of them, so some of the rest probably have one too.", "lab check": "This method passed its lab check on elemental metals. The main method differed from the measured residual resistivities of 67 solutes and vacancies, in 12 elemental metals, by 30% on average, where our limit for passing is 35%. The 6 vacancies were off by a factor of 1.6 on average (5 too high), and the 12 solutes in cobalt by a factor of 1.6 on average (11 too low). The worst was a magnetic solute, too low by a factor of 4.9 in r²SCAN, but within a quarter in three other functionals. The main method differed from 6 less certain values, among them Ru's only two, by a factor of 2.3 on average. We found no measurement for Rh, Ir or a compound.", "host": {"formula": "ZrAl", "structure": "CrB type", "space group": "Cmcm (63)", "a, b and c in r²SCAN, Å": [3.37, 10.904, 4.275]}, "defects": [{"defect": "O between the sites", "the added resistivity in the dilute limit, in µΩ·cm per at.%, as a mean over directions": {"r²SCAN": 18.6, "PBEsol": 18.4, "RPBE": 18.4, "LAK": 18.6}, "the methods' range, as % of their mean": 1, "that resistivity along each axis, in r²SCAN": {"a": 9.0, "b": 26.0, "c": 20.9}, "that resistivity from the small cell, in r²SCAN": {"relaxed": 19.1}, "the relaxed defect, in r²SCAN": {"nearest atoms' distances from it, Å (and those of their sites in the perfect crystal)": ["2 Zr at 2.18 (2.20)", "2 Zr at 2.18 (2.23)", "2 Al at 2.44 (2.24)"], "largest move of a host atom, Å": 0.21, "swelling of the crystal at a fixed number of sites, Å³, from the stress": 2.7}, "search": {"starts": 7, "of which ended in this form": 3, "next lowest ends, in r²SCAN": [{"eV higher, in the small cell": 0.6, "nearest atoms": {"Al": 1, "Zr": 3}, "shortest distance, Å": 1.81}, {"eV higher, in the small cell": 0.85, "nearest atoms": {"Al": 2, "Zr": 3}, "shortest distance, Å": 1.89}, {"eV higher, in the small cell": 1.39, "nearest atoms": {"Al": 2, "Zr": 2}, "shortest distance, Å": 2.01}]}}, {"defect": "O bound to a vacancy on the Zr site", "the added resistivity in the dilute limit, in µΩ·cm per at.%, as a mean over directions": {"r²SCAN": 51.8, "PBEsol": 51.4, "RPBE": 51.7, "LAK": 52.4}, "the methods' range, as % of their mean": 2, "that resistivity along each axis, in r²SCAN": {"a": 23.1, "b": 74.0, "c": 58.2}, "that resistivity from the small cell, in r²SCAN": {"relaxed": 51.5, "with the host's atoms left on their sites": 49.6}, "the relaxed defect, in r²SCAN": {"nearest atoms' distances from it, Å (and those of their sites in the perfect crystal)": ["2 Al at 1.99 (2.13)", "1 Zr at 2.24 (2.12)", "2 Zr at 2.25 (2.35)"], "largest move of a host atom, Å": 0.23, "distance from the site's middle, Å": 2.21, "swelling of the crystal at a fixed number of sites, Å³, from the stress": -4.7}, "search": {"starts": 10, "of which ended in this form": 2, "next lowest ends, in r²SCAN": [{"eV higher, in the large cell": 0.11, "nearest atoms": {"Al": 2, "Zr": 3}, "shortest distance, Å": 2.02}, {"eV higher, in the small cell": 0.54, "nearest atoms": {"Al": 2, "Zr": 2}, "shortest distance, Å": 1.84}, {"eV higher, in the small cell": 0.73, "nearest atoms": {"Al": 1, "Zr": 2}, "shortest distance, Å": 1.79}]}, "doubts": ["Some of these results are doubtful; see the notes after them."], "notes_on_the_results": {"doubts": ["In r²SCAN it's only metastable, since the same atoms are 0.66 eV lower as a pair: O at a vacancy of Al, near Al on the Zr site."]}}, {"defect": "O bound to a vacancy on the Al site", "the added resistivity in the dilute limit, in µΩ·cm per at.%, as a mean over directions": {"r²SCAN": 51.2, "PBEsol": 53.5, "RPBE": 52.3, "LAK": 49.1}, "the methods' range, as % of their mean": 9, "that resistivity along each axis, in r²SCAN": {"a": 20.8, "b": 69.9, "c": 63.0}, "that resistivity from the small cell, in r²SCAN": {"relaxed": 46.8, "with the host's atoms left on their sites": 23.8}, "the relaxed defect, in r²SCAN": {"nearest atoms' distances from it, Å (and those of their sites in the perfect crystal)": ["1 Zr at 2.08 (1.82)", "4 Zr at 2.34 (2.73)"], "largest move of a host atom, Å": 0.43, "distance from the site's middle, Å": 1.12, "swelling of the crystal at a fixed number of sites, Å³, from the stress": -7.2}, "search": {"starts": 7, "of which ended in this form": 4, "next lowest ends, in r²SCAN": [{"eV higher, in the small cell": 1.22, "nearest atoms": {"Al": 1}, "shortest distance, Å": 1.81}, {"eV higher, in the small cell": 2.24, "nearest atoms": {"Zr": 5, "Al": 1}, "shortest distance, Å": 2.15}, {"eV higher, in the small cell": 3.05, "nearest atoms": {"Al": 1, "Zr": 3}, "shortest distance, Å": 1.85}]}, "doubts": ["Some of these results are doubtful; see the notes after them."], "notes_on_the_results": {"doubts": ["Even the large cell's outer half moves by 0.03 Å (rms), where under 0.01 is usual, so the defect's resistivity and energy may depend on the cell."]}}], "lower pairs": [{"defect": "O at a vacancy of Al, near Al on the Zr site", "the added resistivity in the dilute limit, in µΩ·cm per at.%, as a mean over directions": {"r²SCAN": 80.1, "PBEsol": 82.3, "RPBE": 80.9, "LAK": 78.2}, "the methods' range, as % of their mean": 5, "its energy less that of O bound to a vacancy on the Zr site, which has the same atoms, eV": {"r²SCAN": -0.66, "PBEsol": -0.79, "RPBE": -0.63}, "that resistivity along each axis, in r²SCAN": {"a": 34.3, "b": 107.0, "c": 99.4}, "that resistivity from the small cell, in r²SCAN": {"relaxed": 71.7}, "the relaxed defect, in r²SCAN": {"nearest atoms' distances from it, Å (and those of their sites in the perfect crystal)": ["1 Zr at 2.09 (1.82)", "2 Zr at 2.32 (2.70)", "2 Zr at 2.36 (2.76)"], "largest move of a host atom, Å": 3.32, "distance from the site's middle, Å": 3.98, "its distance from the nearest site, which is Al's, Å": 1.12, "host atoms that moved over 1 Å": ["Al by 3.32 Å, to 0.34 Å from the nearest site, which is Zr's"], "swelling of the crystal at a fixed number of sites, Å³, from the stress": -13.8}, "search": {"starts": 13, "of which ended in this form": 2, "next lowest ends, in r²SCAN": [{"eV higher, in the large cell": 0.3, "nearest atoms": {"Zr": 4}, "shortest distance, Å": 2.04}, {"eV higher, in the large cell": 0.65, "nearest atoms": {"Al": 2, "Zr": 3}, "shortest distance, Å": 1.99}]}, "doubts": ["Some of these results are doubtful; see the notes after them."], "notes_on_the_results": {"doubts": ["Its r²SCAN energy of formation is about 0.3 eV lower than in the small cell, and so may not have converged.", "Even the large cell's outer half moves by 0.04 Å (rms), where under 0.01 is usual, so the defect's resistivity and energy may depend on the cell."]}}], "where it sits": {"about": "Each place's energy over the lowest one's, in eV, with any host atom that it replaces returned to the crystal. Vibrations are left out, and this doesn't say how much dissolves. Those of the lower pairs that have a displaced host atom are left out of all this, and can be the lowest near a bound. The energies depend on the host's chemical potentials, and are given at the two outer bounds, where one of its own point defects costs nothing. A compound that forms a second phase first can stop an eV or more short of either. A functional is left out if those defects lack it, or if in it they would form by themselves. A place that is lowest at both bounds is lowest at any composition, and otherwise these don't settle it.", "at the bound that is rich in Zr": {"between the sites": {"r²SCAN": 0.0, "PBEsol": 0.0, "RPBE": 0.0}, "bound to a vacancy on the Zr site": {"r²SCAN": 3.63, "PBEsol": 3.55, "RPBE": 3.3}, "bound to a vacancy on the Al site": {"r²SCAN": 0.34, "PBEsol": 0.54, "RPBE": 0.33}}, "at the bound that is rich in Al": {"between the sites": {"r²SCAN": 0.0, "PBEsol": 0.0, "RPBE": 0.0}, "bound to a vacancy on the Zr site": {"r²SCAN": 2.3, "PBEsol": 2.41, "RPBE": 2.12}, "bound to a vacancy on the Al site": {"r²SCAN": 1.68, "PBEsol": 1.67, "RPBE": 1.51}}, "halfway between those": {"between the sites": {"r²SCAN": 0.0, "PBEsol": 0.0, "RPBE": 0.0}, "bound to a vacancy on the Zr site": {"r²SCAN": 2.96, "PBEsol": 2.98, "RPBE": 2.71}, "bound to a vacancy on the Al site": {"r²SCAN": 1.01, "PBEsol": 1.1, "RPBE": 0.92}}}, "series": ["The resistivity of O between the sites in conductors for wiring", "The resistivity of foreign atoms between the sites of ZrAl", "The resistivity of O in place of an atom in conductors for wiring", "The resistivity of foreign atoms on the Zr site of ZrAl", "The resistivity of foreign atoms on the Al site of ZrAl", "The resistivity of O paired with a vacancy or a displaced atom in conductors for wiring"], "structures, in r²SCAN": {"crystal": {"primitive vectors, Å": [[3.3703, 0.0, 0.0], [0.0, 0.0, 4.2747], [1.6852, -5.4522, 0.0]], "atoms, Å": ["Zr 3.3703 -1.7376 3.206", "Zr 1.6852 -3.7146 1.0687", "Al 3.3703 -4.6778 3.206", "Al 1.6852 -0.7744 1.0687"], "supercell, in primitive vectors": [[0, -4, 0], [2, -2, 2], [-4, 2, 2]]}, "O between the sites": {"place in the crystal, Å": [1.685, -3.198, 3.206], "nearest atoms, from there": ["O 0 0 0", "Zr 1.645 1.428 0", "Zr -1.645 1.428 0", "Zr 0 -0.526 2.119", "Zr 0 -0.526 -2.119", "Al 1.889 -1.54 0", "Al -1.889 -1.54 0", "Al 0 2.482 2.171", "Al 0 2.482 -2.171", "Al 0 3.965 0", "Zr 0 -4.006 0", "Zr 3.376 -0.508 -2.165", "Zr 3.376 -0.508 2.165", "Zr -3.376 -0.508 2.165", "Zr -3.376 -0.508 -2.165", "Al -1.68 -3.038 2.133", "Al -1.68 -3.038 -2.133", "Al 1.68 -3.038 -2.133", "Al 1.68 -3.038 2.133", "Al 3.38 2.427 -2.129", "Al 3.38 2.427 2.129", "Al -3.38 2.427 2.129", "Al -3.38 2.427 -2.129", "Zr 1.688 1.453 4.26", "Zr 1.688 1.453 -4.26", "Zr -1.688 1.453 4.26", "Zr -1.688 1.453 -4.26"]}, "O bound to a vacancy on the Zr site": {"place in the crystal, Å": [3.37, -1.738, 3.206], "nearest atoms, from there": ["O 0 -0.338 2.185", "Al 1.471 0.925 -2.072", "Al -1.471 0.925 -2.072", "Al 1.54 0.924 2.07", "Al -1.54 0.924 2.07", "Al -1.533 2.506 0.001", "Al 1.533 2.506 0.001", "Al 0 -2.98 -0.028", "Zr 1.593 -1.923 2.156", "Zr -1.593 -1.923 2.156", "Zr 3.384 0.03 -0.001", "Zr -3.384 0.03 -0.001", "Zr 1.687 -1.992 -2.168", "Zr -1.687 -1.992 -2.168", "Zr 0 3.557 -2.219", "Zr 0 3.593 2.197", "Zr 0 -0.003 -4.359", "Zr 0 -0.012 4.401", "Al 3.315 -2.918 0.015", "Al -3.315 -2.918 0.015", "Al 0 -4.478 2.136", "Al 0 -4.498 -2.147", "Al 0 -2.943 -4.283", "Zr 3.325 3.418 -2.084", "Zr -3.325 3.418 -2.084", "Al -1.666 2.492 4.264", "Al 1.666 2.492 4.264"]}, "O bound to a vacancy on the Al site": {"place in the crystal, Å": [3.37, -4.678, 3.206], "nearest atoms, from there": ["O 0 1.123 0", "Zr 1.541 0.885 -1.742", "Zr 1.541 0.885 1.742", "Zr -1.541 0.885 1.742", "Zr -1.541 0.885 -1.742", "Al 0 -1.608 -2.099", "Al 0 -1.608 2.099", "Zr -1.704 -2.514 0", "Zr 1.704 -2.514 0", "Zr 0 3.201 0", "Al 3.551 -0.036 0", "Al -3.551 -0.036 0", "Al 0 0.018 4.161", "Al 0 0.018 -4.161", "Al -3.365 -1.544 2.122", "Al -3.365 -1.544 -2.122", "Al 3.365 -1.544 -2.122", "Al 3.365 -1.544 2.122", "Zr 3.444 2.943 0", "Zr -3.444 2.943 0", "Al 1.757 3.894 -2.113", "Al 1.757 3.894 2.113", "Al -1.757 3.894 2.113", "Al -1.757 3.894 -2.113", "Zr 0 -4.511 -2.143", "Zr 0 -4.511 2.143"]}, "O at a vacancy of Al, near Al on the Zr site": {"place of the site that lost its atom, Å": [3.37, -1.738, 3.206], "nearest atoms, from there": ["Al 0.009 -0.345 0", "Al -1.489 0.893 2.057", "Al -1.489 0.893 -2.057", "Al 1.495 0.949 -2.077", "Al 1.495 0.949 2.077", "Al -0.02 -3.053 0", "Al 1.867 2.535 0", "Zr -3.293 0.015 0", "Zr 3.302 -0.005 0", "Zr 1.661 -1.983 -2.094", "Zr 1.661 -1.983 2.094", "Zr -1.668 -2.003 2.132", "Zr -1.668 -2.003 -2.132", "Zr -0.138 3.505 -1.767", "Zr -0.138 3.505 1.767", "O -1.637 3.63 0", "Zr -0.013 -0.04 4.378", "Zr -0.013 -0.04 -4.378", "Al -3.336 -2.953 0", "Al 3.381 -2.949 0", "Zr -3.199 3.357 1.741", "Zr -3.199 3.357 -1.741", "Al 0 -4.521 -2.147", "Al 0 -4.521 2.147", "Zr -1.702 5.723 0"]}}, "run_times": ["r²SCAN relaxation of the perfect crystal in our DFT code (4 atoms): 30 s on 8 vCPUs (AMD EPYC).", "r²SCAN relaxations from several starts, without symmetry, in our DFT code, 6 runs (64 to 65 atoms): 278 to 1,992 s each on 16 vCPUs (AMD EPYC, Intel Xeon 6975P-C).", "r²SCAN search for lower electronic states in our DFT code, 4 runs (64 to 65 atoms): 321 to 753 s each on 16 vCPUs (AMD EPYC, Intel Xeon, Intel Xeon 6975P-C).", "PBEsol stresses of the perfect crystal, for its volume, in our DFT code (4 atoms): 72 s on 8 vCPUs (AMD EPYC).", "PBEsol search for lower electronic states in our DFT code, 4 runs (64 to 65 atoms): 165 to 358 s each on 16 vCPUs (AMD EPYC, Intel Xeon, Intel Xeon 6975P-C).", "RPBE stresses of the perfect crystal, for its volume, in our DFT code (4 atoms): 73 s on 8 vCPUs (AMD EPYC).", "RPBE search for lower electronic states in our DFT code, 4 runs (64 to 65 atoms): 263 to 476 s each on 16 vCPUs (AMD EPYC, Intel Xeon, Intel Xeon Platinum 8488C).", "r²SCAN relaxation in our DFT code, 6 runs (192 to 193 atoms): 522 to 1,333 s each on 16 vCPUs (AMD EPYC, Intel Xeon, Intel Xeon 6975P-C).", "r²SCAN residual resistivity in our DFT code, 10 runs (64 to 193 atoms): 63 to 536 s each on 16 vCPUs (AMD EPYC, AMD EPYC 9R45, Intel Xeon).", "PBEsol residual resistivity in our DFT code, 3 runs (192 to 193 atoms): 260 to 716 s each on 16 vCPUs (AMD EPYC, AMD EPYC 9R45, Intel Xeon).", "RPBE residual resistivity in our DFT code, 4 runs (192 to 193 atoms): 338 to 712 s each on 16 vCPUs (AMD EPYC, Intel Xeon).", "LAK stresses of the perfect crystal, for its volume, in our DFT code (4 atoms): 68 s on 8 vCPUs (AMD EPYC).", "LAK residual resistivity in our DFT code, 3 runs (192 to 193 atoms): 503 to 1,429 s each on 16 vCPUs (AMD EPYC, Intel Xeon).", "r²SCAN single point on the perfect supercell in our DFT code, 2 runs (64 to 192 atoms): 23 to 115 s each on 16 vCPUs (AMD EPYC, AMD EPYC 9755).", "PBEsol single point on the perfect supercell in our DFT code (192 atoms): 64 s on 16 vCPUs (AMD EPYC).", "RPBE single point on the perfect supercell in our DFT code (192 atoms): 36 s on 16 vCPUs (AMD EPYC).", "r²SCAN stresses of the perfect crystal, for its volume, in our DFT code (4 atoms): 65 s on 8 vCPUs (AMD EPYC).", "LAK residual resistivity in our DFT code, in which at least one calculation stopped for want of memory: 955 s on 16 vCPUs (Intel Xeon).", "LAK residual resistivity in our DFT code (192 atoms): 30 s on one H100.", "r²SCAN relaxation in our DFT code, in which at least one calculation stopped for want of memory: 842 s on 16 vCPUs (AMD EPYC).", "r²SCAN relaxation in our DFT code (192 atoms): 37 s on one H100.", "PBEsol residual resistivity in our DFT code, in which at least one calculation stopped for want of memory: 479 s on 16 vCPUs (Intel Xeon).", "PBEsol residual resistivity in our DFT code (192 atoms): 25 s on one H100."]}